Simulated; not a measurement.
{"formula": "Cu6Zn3As4S12", "space_group": "R3", "property": "point defect", "of": {"defect": "F on S's site", "site": ["S", "9b", 0.1052, 0.3551, 0.7393]}, "method": {"name": "HSE06 supercell at one k-point, with the atoms held where r²SCAN left them after a search in PBEsol, and corrected for its size", "program": "VASP 6.6.1, with our DFT code for the band gap and the permittivities, and pydefect 0.10.1 for the correction", "known_error": "Twenty donors' levels were 0.13 eV from measured ones on average, but the eight deeper than 0.1 eV were 0.3 off and the worst 1.2."}, "notes": ["Only the nearest neighbours are listed, so longer bonds may be left out.", "The remaining notes are on the crystal's structure and ground state.", "r²SCAN puts Cu's and Ag's filled d levels too high, so such a compound's gap is typically 0.6 to 1.1 eV too narrow, and can close."], "caution": "Some of these results are doubtful; see the notes after them.", "values": {"host_band_gap_eV": 1.64, "stable_charges": [0, -1, -3], "transition_levels": [{"charges": "0/-1", "above_valence_band_eV": 0.83, "below_conduction_band_eV": 0.8}, {"charges": "-1/-3", "above_valence_band_eV": 1.45, "below_conduction_band_eV": 0.18}]}, "structure": {"cell": {"a": 13.43, "c": 9.141}, "sites": [["Cu", "9b", 0.037, 0.592, 0], ["Cu", "9b", 0.0526, 0.1674, 0.6776], ["Zn", "9b", 0.1067, 0.3584, 0.9963], ["As", "3a", 0, 0, 0.3121], ["As", "9b", 0.1629, 0.1168, 0.9969], ["S", "9b", 0.0311, 0.5977, 0.7501], ["S", "9b", 0.0453, 0.1694, 0.4274], ["S", "9b", 0.1052, 0.3551, 0.7393], ["S", "9b", 0.1921, 0.1317, 0.7541]], "relaxed_in": "r²SCAN", "starting_structure": "a calculated one from the Materials Cloud three-dimensional crystals database, as copied in the data set Massive Atomic Diversity"}, "ground_state": {"method": "r²SCAN", "program": "our DFT code", "energy_above_hull_meV_per_atom": 32, "magnetic_order": "none"}, "notes_on_the_results": {"notes": ["Charges from +1 to −3 were calculated, in a supercell of 50 atoms whose images lie 9.9 Å apart. There, at one mean-value k-point, away from Γ, VASP relaxed 21 defect structures with PBEsol, and then, with r²SCAN, the best at each charge that the defect held. A relaxation stops, often at its first step in the second functional, once it is predicted to gain under 4 meV more in the first or 8 meV in the second, and that gain is counted. One that runs out of steps may have up to 50 meV left. The size correction (after Kumagai and Oba) uses a static permittivity of 12.1 to 12.3 by axis. Of three sites it is on the one that is lowest at a charge of +1, by 0.45 and 0.68 eV in PBEsol. Its other charges were started only there, and on another site its levels may differ. Of the four sites that S has, only three were calculated.", "VASP then ran HSE06 on four of the defect's structures and on the perfect cell, with the atoms held. Those are the states that were stable in r²SCAN or might become so, and the hybrid hasn't tested any other charge. The valence-band top is the perfect cell's highest level, moved by r²SCAN's step from its k-point to the true top, and the gap of 1.6 eV is HSE06's by our DFT code.", "As the Fermi level rises through the gap, the defect's charge goes from 0 to −1, then −3. (0/−1) lies 0.83 eV above the valence-band top and 0.80 eV below the conduction-band bottom. (−1/−3) lies 1.45 eV above the valence-band top and 0.18 eV below the conduction-band bottom. It takes more than one electron at once (negative U), and there the charge −2 lies 0.18 eV higher. No positive state was found to be stable in the gap.", "Counting from the valence-band top, the study from r²SCAN's energies, in the same gap, has (0/−1) at 0.84 eV; (−1/−3) at 1.35 eV.", "At a charge of 0, with one unpaired electron and 40% of the atoms' spin on one As, it has 2 Zn at 1.98 Å, where S had 1 Cu at 2.32 Å, 2 Zn at 2.36 Å and 1 As at 2.36 Å (of which 1 Cu is now 3.19 Å away and 1 As is now 3.15 Å away), and lies 0.8 Å off the site. At a charge of −1, it has 2 Zn at 1.98 Å, where S had 1 Cu at 2.32 Å, 2 Zn at 2.36 Å and 1 As at 2.36 Å (of which 1 Cu is now 3.16 Å away and 1 As is now 3.20 Å away), and lies 0.8 Å off the site. At a charge of −3, it has 2 Zn at 1.98 to 2.01 Å, where S had 1 Cu at 2.32 Å, 2 Zn at 2.36 Å and 1 As at 2.36 Å (of which 1 Cu is now 3.18 Å away and 1 As is now 3.12 Å away), and lies 0.9 Å off the site.", "That near the conduction-band bottom, and at so high a charge, (−1/−3) may not lie in the gap at all, given the error of the correction for the cell's size."]}, "run_times": {"this_property": ["Our DFT code, r²SCAN single point (25 atoms, 3×3×3 k-mesh): 21 s on 4 vCPUs (AMD EPYC).", "Our DFT code, HSE06 single point with band energies (25 atoms, 28 k-points, bands at 2 k-points): 4.5 min on 16 vCPUs (AMD EPYC).", "Our DFT code, r²SCAN single point with band energies (25 atoms, 54 k-points, bands at 4 k-points): 17 s on 16 vCPUs (AMD EPYC).", "Our DFT code, r²SCAN DFPT Γ-point phonons, permittivity and Born charges with their ground state (25 atoms, 4×4×4 k-mesh, further k-points of its own for the field's response): 6.5 min on 16 vCPUs (AMD EPYC).", "pydefect, finite-size charge corrections, 25 runs: 2 to 3 s each on 4 vCPUs, summing to 58 s.", "Its runs, timed or not, include those on the perfect crystal, and the semilocal search for the defect's structures."]}}